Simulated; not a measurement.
{"formula": "HgRhF6", "space_group": "R-3", "property": "relaxed structure and formation energy", "method": {"name": "r²SCAN", "program": "dft", "known_error": "On oxides and halides in our tests, it missed measured formation enthalpies by 0.07 eV per atom and volumes by 1% on average. Its competing phases and elements may have used any of our builds. Put on one zero, their energies agreed within 0.13 meV per atom in nine of ten, but about one magnetic run in fifty ended in another state."}, "notes": ["The values with spin–orbit coupling rest on a further run, with no atom moved and the spins started along c. All the others leave it out.", "The hull is built from a list of measured and predicted phases of these elements, in the same method. Most of those were relaxed by a learned potential and then loosely by DFT, which in a few left the potential's cell as it was.", "In our tests the cohesive energies of 22 transition metals missed by 0.4 eV per atom on average, and a compound carries its elements' errors in proportion.", "The formation energy is relative to solid Hg, fcc Rh and F₂ molecules.", "Our list of phases has no other structure of this formula, so none was compared.", "Its gap is called direct or indirect in the zone of the magnetic cell, which is twice as large as the crystal's primitive cell and folds its bands.", "The magnetic orders were compared without spin–orbit coupling, which is strong on Rh, and can change which is lowest.", "r²SCAN can choose the wrong magnetic order, or give one to a crystal that really has none."], "caution": "Some of these results are doubtful; see the notes after them.", "values": {"formation_energy_eV_per_atom": -1.678, "energy_above_hull_meV_per_atom": 0, "cohesive_energy_eV_per_atom": 3.07, "band_gap_eV": 0.37, "gap_is_direct": true, "least_direct_gap_eV": 0.37, "density_g_per_cm3": 6.19, "volume_Å3_per_atom": 13.99, "magnetic_order": "antiferromagnetic", "kind_of_order_is_decided_in_this_method": false, "net_moment_μB_per_formula_unit": 0.0, "formation_energy_with_spin_orbit_eV_per_atom": -1.672, "band_gap_with_spin_orbit_eV": 0.32, "dimensions_of_bonding": 3, "is_polar": false, "nearest_neighbours_Å": {"Rh–F": 1.92, "Hg–F": 2.31}, "neighbours": {"Hg": "6 F at 2.31 Å [HgF₆ octahedron]", "Rh": "6 F at 1.92 Å [RhF₆ octahedron]", "F": "1 Rh at 1.92 Å and 1 Hg at 2.31 Å (Rh–F–Hg 131°)"}, "shortest_distances_of_other_pairs_Å": {"Hg–Rh": 3.85}, "lowest_mixture_of_other_formulas": [{"formula": "RhF4", "space_group": "Fdd2", "share_of_atoms": 0.625, "formation_energy_eV_per_atom": -1.646, "structure_is_by_analogy": true}, {"formula": "HgF2", "space_group": "Fm-3m", "share_of_atoms": 0.375, "formation_energy_eV_per_atom": -1.614, "structure_is_from": "the Materials Project"}], "energy_above_that_mixture_meV_per_atom": -44}, "structure": {"cell": {"a": 5.146, "c": 14.646}, "sites": [["Hg", "3a", 0, 0, 0], ["Rh", "3b", 0, 0, 0.5], ["F", "18f", 0.0202, 0.3784, 0.0899]], "relaxed_in": "r²SCAN", "before_relaxation": {"source": "a calculated one from the Materials Project", "space_group": "R-3", "cell": {"a": 5.115, "c": 14.663}, "sites": [["Hg", "3a", 0, 0, 0], ["Rh", "3b", 0, 0, 0.5], ["F", "18f", 0.0156, 0.3794, 0.0898]]}}, "notes_on_the_results": {"notes": ["A learned potential took the relaxation's first steps, and DFT finished it. Its relaxation looked for no distortion of lower symmetry, except any that an order of spins or orbitals brings. A separate calculation of its harmonic phonons, in the same method, gave an imaginary mode. That may mean that the crystal would distort at 0 K, but in a metal or a magnet it can also be only an error of that calculation. These values are for the structure as given.", "The lowest orders that were compared lie within 1 meV per magnetic atom of each other, so in this method the crystal would order only below about 10 K, if at all, unless other pairs of spins couple more strongly.", "Through its 6 F, Hg shares corners with 6 Rh. Through its 6 F, Rh shares corners with 6 Hg.", "The relaxed crystal is itself among the listed phases, one from the Materials Project, and the Materials Project or the COD lists a sample in its space group.", "The magnetic order is undecided, since the lowest states are too close to rank with confidence.", "The gap depends on the order: in r²SCAN and on the same k-points, another state, with a net moment of 1.0 μB per formula unit, has a gap that is 0.10 eV narrower.", "Spin–orbit coupling changes the gap by at most a third, and on average narrows the direct gaps by under a third of the least one, so the bands are taken not to be inverted by it.", "Without a U, the gap in r²SCAN of a compound with moments on an open d shell can be several times too narrow."]}, "run_times": {"relaxation_and_ground_state": ["r²SCAN single point, 6 runs: from 6 s (8 atoms, 196 k-points, light settings) to 11 s (8 atoms, 7×7×7 k-mesh, spin-polarised) on 4 vCPUs, summing to 53 s.", "r²SCAN single point, 4 runs (spin-polarised): from 8 s (8 atoms, 8×8×8 k-mesh) to 33 s (16 atoms, 256 k-points) on 16 vCPUs (AMD EPYC), summing to 58 s.", "r²SCAN relaxation (8 atoms, 196 k-points, spin-polarised, 7 steps): 7 s on 16 vCPUs (AMD EPYC).", "r²SCAN single point with band energies, 3 runs (16 atoms, spin-polarised): from 13 s (75 k-points, bands at 14 k-points) to 36 s (256 k-points, bands at 308 k-points) on 16 vCPUs (AMD EPYC), summing to 73 s.", "r²SCAN+SOC single point with band energies, 2 runs (16 atoms, 75 k-points): 1.7 min (bands at 14 k-points) and 6.0 min (with a search for the band edges over many further k-points) on 16 vCPUs (AMD EPYC).", "Together these used 2.7 vCPU-hours."]}}